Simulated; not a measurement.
{"formula": "NiMnSc2O6", "space_group": "P2_1/c", "property": "band gap", "method": {"name": "HSE06, without phonons or spin–orbit coupling", "program": "dft", "known_error": "In our tests on 44 magnetic insulators of 3d metals, HSE06 missed the measured gap, mostly an edge of absorption, by 0.7 eV on average, and was usually too wide."}, "notes": ["The least direct gap is taken within one spin.", "Excitations within a partly filled d shell can absorb light far below this gap.", "Coordinates of k are in the reciprocal axes of the conventional cell.", "The remaining notes are on the crystal's structure and ground state.", "r²SCAN+U can choose the wrong magnetic order, or give one to a crystal that really has none."], "values": {"band_gap_eV": 3.13, "gap_type": "indirect", "valence_top_at": "zone-boundary point k = (0.5, 0, 0)", "conduction_bottom_at": "zone-boundary point k = (0.5, 0.5, −0.5)", "least_direct_gap_eV": 3.38, "least_direct_gap_at": "zone-boundary point k = (0.5, 0, 0)", "sizes_of_the_largest_moments_within_atomic_spheres_μB": {"Mn": 2.65, "Ni": 1.68}}, "structure": {"cell": {"a": 4.997, "b": 5.346, "c": 8.85, "beta": 123.5}, "sites": [["Ni", "2a", 0, 0, 0], ["Mn", "2d", 0.5, 0, 0.5], ["Sc", "4e", 0.2183, 0.0748, 0.7457], ["O", "4e", 0.1305, 0.1825, 0.436], ["O", "4e", 0.2485, 0.7024, 0.424], ["O", "4e", 0.3997, 0.0597, 0.2608]], "relaxed_in": "r²SCAN+U (U = 2.4 eV on Ni and 1.7 eV on Mn)", "starting_structure": "a calculated one from the Materials Project"}, "ground_state": {"method": "r²SCAN+U", "program": "dft", "energy_above_hull_meV_per_atom": 22, "band_gap_eV": 2.14, "magnetic_order": "ferromagnetic"}, "notes_on_the_results": {"notes": ["Both edges belong to the majority spin."]}, "run_times": {"this_property": ["HSE06 single point with band energies (20 atoms, 36 k-points, bands at 8 k-points, spin-polarised): 4.3 min on 16 vCPUs (Intel Xeon)."]}}